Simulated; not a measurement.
{"formula": "K2TcI2Br4", "space_group": "C2/m", "property": "effective masses", "method": {"name": "r²SCAN+rVV10 without spin–orbit coupling or phonons, as the bare bands' conductivity masses, averaged over each edge's carriers at 300 K", "program": "The DFT code and BoltzTraP2 26.3.1"}, "notes": ["A carrier's mass is the harmonic mean over directions.", "The distance to the next band is the least at one k-point, among the states within 0.1 eV of the edge.", "Spin–orbit coupling on its heavy atoms can change the masses markedly.", "The moments are held in their order, which a real crystal may have lost at 300 K. Another order, even of nearly the same energy, can halve or double a heavy mass.", "The remaining notes are on the crystal's structure and ground state.", "Without a U, the gap in r²SCAN+rVV10 of a compound with moments on an open d shell can be several times too narrow.", "With spin–orbit coupling a gap in r²SCAN+rVV10 is usually too narrow, so it needn't be nearer the real one than the gap without.", "r²SCAN+rVV10 can choose the wrong magnetic order, or give one to a crystal that really has none."], "caution": "Some of these results are doubtful; see the notes after them.", "structure": {"cell": {"a": 13.023, "b": 7.387, "c": 7.544, "beta": 124.51}, "sites": [["K", "4i", 0.25, 0, 0.7836], ["Tc", "2a", 0, 0, 0], ["I", "4i", 0.2504, 0, 0.3169], ["Br", "8j", 0.0328, 0.2404, 0.7993]], "relaxed_in": "r²SCAN+rVV10", "starting_structure": "a calculated one from the Alexandria database"}, "values": {"electron_mass_mₑ": 3.6, "electron_masses_by_direction_mₑ": {"along b": 2.5, "at 6° from c": 2.9, "at 6° from the normal to the bc plane": 10}, "electron_density_of_states_mass_mₑ": 3.7, "effective_density_of_conduction_states_at_300_K_per_cm3": 1.8e+20, "distance_to_the_next_conduction_band_of_its_spin_eV": 0.0, "hole_mass_mₑ": 4.9, "hole_masses_by_direction_mₑ": {"at 4° from the normal to the bc plane": 3.6, "at 4° from c": 5.0, "along b": 7.3}, "hole_density_of_states_mass_mₑ": 8.8, "effective_density_of_valence_states_at_300_K_per_cm3": 6.5e+20, "distance_to_the_next_valence_band_of_its_spin_eV": 0.0}, "ground_state": {"method": "r²SCAN+rVV10", "program": "dft", "energy_above_hull_meV_per_atom": 10, "magnetic_order": "antiferromagnetic"}, "notes_on_the_results": {"notes": ["HSE06 puts a band edge in another valley, so the masses may differ from these.", "The magnetic cell is twice as large as the crystal's primitive cell. That folds the bands, so the next band can be the same one, brought from another wavevector."], "on_the_method": {"known_error": "We have no test on magnets or on bands as narrow as its electrons' and holes', whose masses depend strongly on the functional, and whose real carriers often hop as small polarons."}}, "run_times": {"this_property": ["r²SCAN+rVV10 single point with band energies, 7 runs (18 atoms, 64 k-points, spin-polarised): from 25 s (bands at 118 k-points) to 83 s (bands at 320 k-points) on 16 vCPUs, summing to 6.6 min.", "BoltzTraP2, band interpolation and Boltzmann transport (18 atoms, 24 bands, 595 irreducible k-points): 19 s on 4 vCPUs (AMD EPYC).", "Together these used 1.8 vCPU-hours."]}}